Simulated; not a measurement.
{"material": "YGa₆ on InGaP₂(110)", "family": "metallic compounds on III–V and II–VI semiconductors", "design": {"semiconductor": "InGaP2", "face": "(110)", "contact": "YGa6"}, "name": "YGa₆ on InGaP₂(110)", "semiconductor": "InGaP2", "semiconductor_face": "(110)", "contact": "YGa6", "contact_structure": "relaxed from COD 1523759", "contact_space_group": "P4/nbm", "spin": "none, so any magnetic order is left out", "terminating_element": null, "segregated_element": null, "method": "Periodic cells of alternating semiconductor and contact, each with two interfaces and its own orientation of the contact, which takes the strain. The learned potential PET-MAD chose each cell's endings and arrangement. Our DFT code then relaxed all but the semiconductor's middle in r²SCAN (PAW, 480 eV). A barrier joins r²SCAN's Fermi level to the bulk's HSE06 band edges through the electrostatic potential in that middle, with spin–orbit coupling in the valence edge. It and the interface energy are means of the cell's two interfaces. The interface energy is against the bulk semiconductor and the strained contact, whose strain energy is the learned potential's, at the chemical potentials given, which are in the middle of any range that is left free, and against the pure element for any added atoms. That with no reservoir has each cell at the potentials that favour it least, of those that the two crystals allow with the difference between the two mixed elements held as given. A relaxation has settled once its forces are under 0.12 eV/Å and the next step promises under 0.03 eV, or once they are under 0.35 eV/Å and two steps have gained under 0.03 eV.", "check_against_measurements": {"summary": "This method failed its comparison with measurements on such contacts. Against 47 published barriers of cleanly laid contacts on III–V crystals, nearly all pure metals and two on an antimony-covered face, it was 0.30 eV off (root mean square), and 0.19 eV too low on average. The difference between two contacts on one crystal was 0.22 eV off, which is worse than the 0.17 eV of predicting none, though the difference between two semiconductors under one metal did beat that. These compounds, the ordered alloys and interface energies are unchecked. So these values are this method's, and aren't known to be a real contact's.", "properties": {}}, "notes": ["every interface is clean and at 0 K; the search lets the outer 3 to 4 Å of each crystal mix, which for a reactive metal can take up most or all of the contact, as that may be only 11 Å thick", "the search is short and can miss the lowest arrangement, and the barriers have no image lowering or band bending", "the k-mesh is shifted to leave out the zone's centre, so states at a band's very edge aren't sampled; a negative barrier means that the Fermi level lies in the band, and its size is rough", "VASP supplied the band edges' small steps from the k-mesh to the true extrema, and the spin–orbit shift", "the two mixed elements' chemical potentials differ as the energies of formation of InP and GaP do, or as nearly as the contact allows", "InGaP₂ is an ordered crystal, which stands for the alloy with equal parts"], "caution": "Some of these results are doubtful; see the notes after them.", "electron_barrier_eV": 0.59, "hole_barrier_eV": 1.15, "hse06_band_gap_eV": 1.73, "interface_energy_J_per_m2": -0.58, "interface_energy_with_no_reservoir_J_per_m2": -0.26, "values_are": "means over the cells", "cells_without_a_result": 0, "barrier_standard_error_eV": 0.15, "barrier_standard_error_is": "from the difference between a cell's two interfaces", "chemical_potentials_against_the_elements_eV": {"In": -0.06, "Ga": -0.35, "P": -0.64, "Y": -0.34}, "cells": [{"contact_face": "(001)", "contact_strains_percent": [1.2, -3.7], "area_angstrom2": 68.6, "formula": "Ga66In20P38Y16", "electron_barrier_eV": 0.59, "hole_barrier_eV": 1.15, "interface_energy_J_per_m2": -0.58, "rough_electron_barriers_at_the_semiconductors_upper_and_lower_faces_from_the_field_in_its_middle_eV": [0.44, 0.73], "depth_of_the_deepest_atom_whose_bonding_differs_from_the_bulks_angstrom": 3.9, "k_mesh": [6, 2, 1], "largest_force_eV_per_angstrom": 0.074, "relaxation_settled": true, "thickest_mixed_layer_angstrom": 6.5, "contact_atoms": 64, "contact_atoms_over_3.6_angstrom_from_the_semiconductors": 38, "structure_from_the_learned_potential": {"lattice_angstrom": [[0.0, 5.714, 0.0], [-12.006, 0.0, 0.0], [-2.995, -1.795, 43.891]], "species": ["Ga", "Ga", "Ga", "Ga", "Ga", "Ga", "In", "Ga", "Ga", "Ga", "Y", "Ga", "Ga", "Y", "Ga", "In", "P", "P", "Y", "Y", "Y", "Ga", "P", "Y", "Ga", "P", "P", "Ga", "P", "P", "In", "In", "In", "P", "Ga", "P", "Ga", "P", "Ga", "P", "P", "In", "P", "In", "P", "In", "Ga", "P", "Ga", "P", "Ga", "P", "P", "In", "P", "In", "P", "In", "Ga", "P", "Ga", "P", "Ga", "P", "P", "In", "P", "In", "P", "In", "Ga", "P", "Ga", "P", "Ga", "P", "P", "P", "P", "In", "In", "In", "Ga", "Ga", "P", "Ga", "P", "P", "Y", "Y", "In", "P", "P", "In", "In", "P", "Y", "Y", "Y", "Ga", "Ga", "Y", "Ga", "Ga", "Ga", "Ga", "Ga", "Ga", "Ga", "Ga", "Ga", "Ga", "Ga", "Ga", "Ga", "Ga", "Ga", "Ga", "Ga", "Ga", "Ga", "Ga", "Ga", "Ga", "Y", "Y", "Y", "Y", "Ga", "Ga", "Ga", "Ga", "Ga", "Ga", "Ga", "Ga", "Ga", "Ga", "Ga", "Ga"], "cartesian_positions_angstrom": [[-7.594, 3.552, -16.796], [-4.793, 0.382, -16.789], [-7.538, 0.461, -16.718], [-11.482, 4.988, -17.068], [-1.977, 0.342, -16.527], [-4.872, 3.469, -16.888], [-10.252, 1.969, -16.704], [-2.203, 3.401, -16.608], [-7.662, 2.04, -14.762], [-4.62, 1.998, -14.886], [-9.492, 4.887, -14.666], [-0.231, 3.711, -14.876], [-2.028, 1.872, -14.436], [-5.902, 4.8, -14.304], [-10.394, 2.019, -13.99], [-0.284, 5.862, -13.149], [-7.933, 5.063, -12.377], [-4.118, 4.948, -12.226], [-3.97, 2.092, -12.03], [-8.275, 2.188, -11.933], [-12.094, 3.002, -11.634], [-9.647, 4.882, -10.672], [-6.09, 2.069, -10.319], [-6.133, 4.992, -10.294], [-2.705, 4.973, -10.35], [-2.032, 1.639, -10.131], [-10.226, 1.498, -10.137], [-0.193, 5.729, -10.113], [-4.033, 4.542, -8.117], [-8.002, 4.516, -8.074], [-9.968, 2.881, -7.993], [-2.056, 2.907, -7.942], [-6.031, 2.871, -7.907], [-0.015, 4.448, -8.011], [-8.004, 0.0, -6.003], [-10.005, 1.308, -6.003], [-4.002, 0.0, -6.003], [-6.003, 1.308, -6.003], [0.0, 0.0, -6.003], [-2.001, 1.308, -6.003], [-8.004, 4.406, -4.002], [-10.005, 2.857, -4.002], [-4.002, 4.406, -4.002], [-6.003, 2.857, -4.002], [0.0, 4.406, -4.002], [-2.001, 2.857, -4.002], [-8.004, 0.0, -2.001], [-10.005, 1.308, -2.001], [-4.002, 0.0, -2.001], [-6.003, 1.308, -2.001], [0.0, 0.0, -2.001], [-2.001, 1.308, -2.001], [-8.004, 4.406, 0.0], [-10.005, 2.857, 0.0], [-4.002, 4.406, 0.0], [-6.003, 2.857, 0.0], [0.0, 4.406, 0.0], [-2.001, 2.857, 0.0], [-8.004, 0.0, 2.001], [-10.005, 1.308, 2.001], [-4.002, 0.0, 2.001], [-6.003, 1.308, 2.001], [0.0, 0.0, 2.001], [-2.001, 1.308, 2.001], [-8.004, 4.406, 4.002], [-10.005, 2.857, 4.002], [-4.002, 4.406, 4.002], [-6.003, 2.857, 4.002], [0.0, 4.406, 4.002], [-2.001, 2.857, 4.002], [-8.004, 0.0, 6.003], [-10.005, 1.308, 6.003], [-4.002, 0.0, 6.003], [-6.003, 1.308, 6.003], [0.0, 0.0, 6.003], [-2.001, 1.308, 6.003], [-0.017, 4.254, 7.848], [-7.959, 4.442, 8.034], [-4.023, 4.408, 8.061], [-9.932, 2.881, 7.954], [-5.992, 2.836, 8.046], [-2.071, 2.761, 8.076], [-11.972, 5.427, 9.798], [-8.019, 5.789, 9.981], [-9.973, 1.419, 9.967], [-4.125, 5.696, 10.089], [-2.028, 1.155, 10.051], [-6.074, 1.47, 10.201], [-0.046, 1.713, 11.711], [-8.299, 2.354, 12.219], [-10.902, 4.402, 12.212], [-8.301, 5.153, 12.331], [-4.338, 4.765, 12.298], [-5.104, 2.115, 12.738], [-2.414, 3.196, 12.829], [-0.225, 5.942, 13.944], [-6.248, 5.118, 14.324], [-2.919, 0.324, 14.583], [-9.567, 5.966, 14.838], [-6.879, 2.256, 14.976], [-9.249, 3.108, 15.272], [-0.183, 3.126, 14.988], [-3.269, 3.19, 15.517], [-12.251, 0.303, 16.272], [-4.997, 1.574, 16.683], [-7.958, 6.912, 17.154], [-7.515, 4.311, 16.917], [-4.784, 4.66, 16.957], [-10.643, 4.336, 17.286], [-2.091, 1.671, 17.286], [-1.853, 4.391, 17.312], [-10.552, 1.765, 17.314], [-7.968, 7.0, 19.645], [-1.886, 7.142, 19.726], [-5.184, 1.958, 19.247], [-11.067, 1.887, 19.71], [-4.115, 4.999, 19.336], [-10.063, 5.048, 19.513], [-7.274, 3.903, 19.35], [-1.5, 4.186, 19.717], [-6.158, 5.662, 20.838], [-0.167, 5.711, 21.119], [-3.469, 3.013, 20.955], [-9.29, 3.152, 20.978], [-3.263, 5.893, 22.2], [-9.317, 5.996, 22.204], [-6.315, 2.821, 22.068], [-0.376, 2.856, 22.288], [-6.212, 5.632, 23.291], [-0.318, 5.554, 23.59], [-3.277, 3.176, 23.432], [-9.274, 3.242, 23.417], [-7.742, 1.523, 24.545], [-1.901, 1.471, 24.802], [-9.261, 5.109, 25.111], [-3.699, 4.989, 25.191], [-4.834, 7.313, 24.736], [-10.751, 7.267, 24.636], [-6.44, 3.841, 25.027], [-12.224, 3.659, 25.348]]}, "structure_relaxed_in_r2scan": {"lattice_angstrom": [[0.0, 5.714, 0.0], [-12.006, 0.0, 0.0], [-3.017, -1.621, 43.858]], "species": ["Ga", "Ga", "Ga", "Ga", "Ga", "Ga", "In", "Ga", "Ga", "Ga", "Y", "Ga", "Ga", "Y", "Ga", "In", "P", "P", "Y", "Y", "Y", "Ga", "P", "Y", "Ga", "P", "P", "Ga", "P", "P", "In", "In", "In", "P", "Ga", "P", "Ga", "P", "Ga", "P", "P", "In", "P", "In", "P", "In", "Ga", "P", "Ga", "P", "Ga", "P", "P", "In", "P", "In", "P", "In", "Ga", "P", "Ga", "P", "Ga", "P", "P", "In", "P", "In", "P", "In", "Ga", "P", "Ga", "P", "Ga", "P", "P", "P", "P", "In", "In", "In", "Ga", "Ga", "P", "Ga", "P", "P", "Y", "Y", "In", "P", "P", "In", "In", "P", "Y", "Y", "Y", "Ga", "Ga", "Y", "Ga", "Ga", "Ga", "Ga", "Ga", "Ga", "Ga", "Ga", "Ga", "Ga", "Ga", "Ga", "Ga", "Ga", "Ga", "Ga", "Ga", "Ga", "Ga", "Ga", "Ga", "Ga", "Y", "Y", "Y", "Y", "Ga", "Ga", "Ga", "Ga", "Ga", "Ga", "Ga", "Ga", "Ga", "Ga", "Ga", "Ga"], "cartesian_positions_angstrom": [[-7.613, 3.528, -16.76], [-4.492, 0.186, -16.73], [-7.319, 0.372, -16.577], [-11.592, 4.855, -17.161], [-1.889, 0.469, -16.183], [-5.053, 3.316, -16.931], [-10.179, 1.86, -16.737], [-2.438, 3.598, -16.519], [-7.861, 2.026, -14.818], [-4.356, 1.908, -14.982], [-9.455, 4.936, -14.697], [-0.255, 3.893, -14.874], [-1.855, 2.114, -14.253], [-5.851, 4.595, -14.31], [-10.502, 2.11, -14.053], [-0.236, 5.908, -13.144], [-7.931, 5.047, -12.377], [-4.093, 4.902, -12.222], [-3.966, 2.016, -12.042], [-8.322, 2.187, -11.959], [-12.19, 3.035, -11.668], [-9.73, 4.859, -10.696], [-6.126, 2.076, -10.331], [-6.109, 5.009, -10.27], [-2.602, 4.848, -10.393], [-2.077, 1.645, -10.125], [-10.256, 1.529, -10.18], [-0.212, 5.791, -10.044], [-4.039, 4.54, -8.103], [-8.003, 4.518, -8.068], [-9.961, 2.873, -8.015], [-2.063, 2.912, -7.943], [-6.024, 2.869, -7.916], [-0.009, 4.445, -7.972], [-8.004, 0.0, -6.003], [-10.005, 1.308, -6.003], [-4.002, 0.0, -6.003], [-6.003, 1.308, -6.003], [0.0, 0.0, -6.003], [-2.001, 1.308, -6.003], [-8.004, 4.406, -4.002], [-10.005, 2.857, -4.002], [-4.002, 4.406, -4.002], [-6.003, 2.857, -4.002], [0.0, 4.406, -4.002], [-2.001, 2.857, -4.002], [-8.004, 0.0, -2.001], [-10.005, 1.308, -2.001], [-4.002, 0.0, -2.001], [-6.003, 1.308, -2.001], [0.0, 0.0, -2.001], [-2.001, 1.308, -2.001], [-8.004, 4.406, 0.0], [-10.005, 2.857, 0.0], [-4.002, 4.406, 0.0], [-6.003, 2.857, 0.0], [0.0, 4.406, 0.0], [-2.001, 2.857, 0.0], [-8.004, 0.0, 2.001], [-10.005, 1.308, 2.001], [-4.002, 0.0, 2.001], [-6.003, 1.308, 2.001], [0.0, 0.0, 2.001], [-2.001, 1.308, 2.001], [-8.004, 4.406, 4.002], [-10.005, 2.857, 4.002], [-4.002, 4.406, 4.002], [-6.003, 2.857, 4.002], [0.0, 4.406, 4.002], [-2.001, 2.857, 4.002], [-8.004, 0.0, 6.003], [-10.005, 1.308, 6.003], [-4.002, 0.0, 6.003], [-6.003, 1.308, 6.003], [0.0, 0.0, 6.003], [-2.001, 1.308, 6.003], [-0.003, 4.26, 7.842], [-7.955, 4.46, 8.034], [-4.013, 4.421, 8.062], [-9.917, 2.883, 7.962], [-5.988, 2.856, 8.037], [-2.065, 2.77, 8.078], [-11.883, 5.432, 9.794], [-8.006, 5.824, 9.992], [-9.96, 1.446, 10.002], [-4.136, 5.699, 10.107], [-2.017, 1.148, 10.036], [-6.06, 1.499, 10.185], [-0.094, 1.719, 11.727], [-8.331, 2.392, 12.334], [-10.886, 4.392, 12.185], [-8.304, 5.187, 12.348], [-4.388, 4.78, 12.317], [-5.103, 2.126, 12.688], [-2.449, 3.232, 12.852], [-0.231, 5.931, 13.942], [-6.239, 5.198, 14.361], [-2.926, 0.354, 14.542], [-9.584, 5.92, 14.863], [-6.835, 2.318, 15.101], [-9.243, 3.062, 15.517], [-0.161, 3.102, 14.989], [-3.31, 3.199, 15.565], [-12.316, 0.3, 16.286], [-4.92, 1.522, 16.741], [-7.97, 6.858, 17.196], [-7.455, 4.327, 16.96], [-4.763, 4.675, 16.989], [-10.775, 4.282, 17.33], [-2.188, 1.608, 17.303], [-1.858, 4.328, 17.33], [-10.605, 1.692, 17.352], [-7.915, 7.034, 19.653], [-1.896, 7.067, 19.746], [-5.256, 2.163, 19.181], [-11.151, 1.902, 19.719], [-4.011, 5.053, 19.335], [-10.086, 5.117, 19.472], [-7.388, 4.005, 19.418], [-1.438, 4.081, 19.727], [-6.063, 5.703, 20.753], [-0.153, 5.675, 21.12], [-3.456, 2.978, 20.932], [-9.322, 3.114, 20.928], [-3.254, 5.86, 22.213], [-9.258, 5.939, 22.172], [-6.312, 2.797, 22.062], [-0.358, 2.833, 22.324], [-6.114, 5.627, 23.237], [-0.276, 5.539, 23.629], [-3.401, 3.144, 23.455], [-9.252, 3.144, 23.373], [-7.733, 1.361, 24.524], [-1.964, 1.458, 24.799], [-9.535, 5.059, 25.055], [-3.751, 5.047, 25.166], [-4.926, 7.355, 24.833], [-10.778, 7.284, 24.62], [-7.059, 3.908, 24.748], [-12.187, 3.634, 25.478]]}}], "notes_on_the_results": {"notes": ["in its cell the two crystals have mixed, so the interface isn't abrupt: the barrier there is that of the mixed layer found, and not of the contact's own crystal and face, and the interface energy includes the heat of that reaction, as far as this thin cell and short search let it go", "the search could add or remove atoms at the chemical potentials given, as if from a reservoir, and the interface energy includes what that gained; had the two crystals been their only source, with pure elements left over or the alloy's proportions shifted, the same cells would give −0.26 J/m², or less if those elements reacted in turn"]}, "run_times": ["structure search with the learned potential PET-MAD, 2 runs (91 to 140 atoms): 403 to 517 s each on 16 vCPUs (AMD EPYC, Intel Xeon).", "r²SCAN relaxation in our DFT code (140 atoms): 411 s on 16 vCPUs (Intel Xeon).", "r²SCAN single point in our DFT code (140 atoms): 935 s on 16 vCPUs (AMD EPYC)."]}